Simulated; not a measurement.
{"formula": "Cd3Te2S", "space_group": "P3m1", "property": "Pockels effect", "method": {"name": "r²SCAN perturbation theory for χ⁽²⁾, the Raman tensors and the Born charges, and r²SCAN+rVV10 finite displacements for the vibrations at Γ, in a clamped cell at 0 K and at low optical frequency", "program": "The DFT code, with our own scripts for combining those by Veithen, Gonze and Ghosez's formula", "known_error": "The error of these figures isn't known, since our tests against measurement counted no such run."}, "notes": ["If spin–orbit coupling, which this response leaves out, makes the real gap narrower than r²SCAN's is without it, the electrons' response is probably larger, and if it closes or inverts the gap these values don't hold.", "The remaining notes are on the crystal's structure and ground state.", "The ground state's two gaps alone don't show whether spin–orbit coupling has inverted the bands.", "Without spin–orbit coupling, a narrow gap in r²SCAN+rVV10 of a compound of Sb, Te, Hg or Tl can be too wide as well as too narrow.", "With spin–orbit coupling a gap in r²SCAN+rVV10 is usually too narrow, unless the bands are inverted, so it needn't be nearer the real one than the gap without."], "caution": "Some of these results are doubtful; see the notes after them.", "values": {"largest_r_pm_per_V": null, "largest_n3r_pm_per_V": null, "largest_n3r_over_the_permittivity_along_the_field_pm_per_V": null}, "structure": {"cell": {"a": 4.448, "c": 10.931}, "sites": [["Cd", "1a", 0, 0, 0], ["Cd", "1b", "1/3", "2/3", 0.356], ["Cd", "1c", "2/3", "1/3", 0.6456], ["Te", "1a", 0, 0, 0.7436], ["Te", "1b", "1/3", "2/3", 0.0978], ["S", "1c", "2/3", "1/3", 0.4141]], "relaxed_in": "r²SCAN+rVV10", "starting_structure": "a calculated one from the Alexandria database"}, "ground_state": {"method": "r²SCAN+rVV10", "program": "dft", "energy_above_hull_meV_per_atom": 45, "magnetic_order": "none"}, "notes_on_the_results": {"notes": ["This run failed a check, so its figures are only in these notes, as calculated, and aren't given as values. In r²SCAN+rVV10 the least direct gap is only 0.55 eV, under our limit of 0.7 eV, below which a response of third order depends strongly on the gap, and may not be converged.", "The electrons' response keeps r²SCAN's own gap, which is about 0.6 eV on its k-mesh, though a mesh can miss the band edges. The cell is clamped, as above its acoustic resonances, so the part that a piezoelectric strain adds is left out.", "r in pm/V, with its electrons' and its ions' parts in brackets, and x along a and z along c: r₃₃ = +6.06 (+6.38, −0.32), r₂₂ = −2.95 (−2.22, −0.72), r₁₃ = −0.82 (+0.04, −0.86), r₅₁ = −0.45 (+0.04, −0.49), and symmetry gives the rest.", "The largest coefficient for any polarisation of the light and direction of the field is 6.06 pm/V, for light polarised along c and a field along c. The clamped permittivity along that field is 10.3.", "Of that coefficient, taken as positive, the electrons give +6.38 pm/V and the ions −0.32. The ions' largest parts come from the vibrations at 150 cm⁻¹ (−0.83 pm/V, with its kinetic energy 53% on Te and 46% on Cd), 267 cm⁻¹ (+0.46 pm/V, with 85% on S and 14% on Cd) and 160 cm⁻¹ (+0.43 pm/V, with 53% on Te and 47% on Cd).", "The electrons' refractive index n at low frequency is 2.678 for light polarised across c and 2.659 along it. A field E changes the refractive index n by −n³rE/2.", "The product n³r reaches 114 pm/V, for about the same light and field as r.", "The ratio of n³r to the clamped permittivity along the field reaches 11.0 pm/V, for about the same light and field as r."]}, "run_times": {"this_property": ["r²SCAN DFPT Raman tensors and χ⁽²⁾ with their ground state (6 atoms, 75 k-points, 980-point k-mesh for the density and further k-points of its own for the field's response): 7.5 min on 16 vCPUs (AMD EPYC).", "r²SCAN+rVV10 finite-difference Γ-point phonons with their ground state (6 atoms, 243 k-points): 3.1 min on 4 vCPUs (Intel Xeon 6975P-C).", "r²SCAN DFPT permittivity and Born charges with their ground state (6 atoms, 243 k-points, further k-points of its own for the field's response): 2.4 min on 4 vCPUs (Intel Xeon 6975P-C).", "Together these used 2.4 vCPU-hours."]}}